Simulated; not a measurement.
{"formula": "Co6AuP4", "space_group": "P-6m2", "property": "relaxed structure and formation energy", "method": {"name": "r²SCAN", "program": "dft", "known_error": "On magnetic metals in our tests, it missed measured formation enthalpies by 0.08 eV per atom and volumes by 2% on average. Its competing phases and elements may have used any of our builds. Put on one zero, their energies agreed within 0.13 meV per atom in nine of ten, but about one magnetic run in fifty ended in another state."}, "notes": ["A learned potential took the relaxation's first steps, and DFT finished it. No distortion of lower symmetry was looked for, except any that an order of spins or orbitals brings, so the crystal may be unstable against one.", "The values with spin–orbit coupling rest on a further run, with no atom moved and the spins started along c. All the others leave it out.", "The hull is built from a list of measured and predicted phases of these elements, in the same method. Most of those were relaxed by a learned potential and then loosely by DFT, which in a few left the potential's cell as it was.", "In our tests the cohesive energies of 22 transition metals missed by 0.4 eV per atom on average, and a compound carries its elements' errors in proportion.", "The states at the Fermi level are averaged over about 0.1 eV.", "A label such as Co1 counts that element's sites, in the structure's order.", "Our list of phases has no other structure of this formula, so none was compared.", "r²SCAN puts the magnetic metals Cr, Fe and Co too low in energy beside many of their compounds, so one that has been made can seem unstable, most of all where that element is among its competing phases. In our tests, the formation energies of CoSb, Co₂P, Zr₂Co, HfCo₂, FeGe, FeSi and Cr₃Si lay about 0.1 to 0.2 eV per atom above measured ones, but those of Pt's alloys with Cr or Fe (CrPt₃, FePt, FePt₃ and Fe₃Pt) lay about as far below.", "r²SCAN can give a metal moments that are too large, or that the real one lacks, and can choose the wrong order."], "caution": "Some of these results are doubtful; see the notes after them.", "values": {"formation_energy_eV_per_atom": -0.349, "energy_above_hull_meV_per_atom": 83, "cohesive_energy_eV_per_atom": 4.47, "band_gap_eV": 0.0, "states_at_fermi_level_per_eV_per_atom": 0.27, "unenhanced_sommerfeld_coefficient_mJ_per_K2_per_mol_of_atoms": 0.64, "density_g_per_cm3": 9.07, "volume_Å3_per_atom": 11.22, "magnetic_order": "antiferromagnetic", "kind_of_order_is_decided_in_this_method": false, "net_moment_μB_per_formula_unit": 0.0, "formation_energy_with_spin_orbit_eV_per_atom": -0.351, "band_gap_with_spin_orbit_eV": 0.0, "states_at_fermi_level_with_spin_orbit_per_eV_per_atom": 0.27, "dimensions_of_bonding": 3, "is_polar": false, "nearest_neighbours_Å": {"Co–P": 2.18, "Au–P": 2.7}, "neighbours": {"Co1": "5 P (4 at 2.28 and 1 at 2.32 Å) and 6 Co (2 at 2.57 and 4 at 2.63 Å)", "Co2": "4 P (2 at 2.18 and 2 at 2.28 Å), 6 Co (4 at 2.63 and 2 at 2.72 Å) and 2 Au at 2.77 Å [CoP₄ tetrahedron, angles 93 to 116°]", "Au": "6 P at 2.70 Å and 6 Co at 2.77 Å [AuP₆ trigonal prism]", "P1": "9 Co (6 at 2.28 and 3 at 2.32 Å)", "P2": "6 Co (2 at 2.18 and 4 at 2.28 Å) and 2 Au at 2.70 Å"}, "shortest_distances_of_other_pairs_Å": {"Au–Au": 3.29}, "lowest_mixture_of_other_formulas": [{"formula": "Co2P", "space_group": "Fm-3m", "share_of_atoms": 0.545, "formation_energy_eV_per_atom": -0.455, "structure_is_by_analogy": true}, {"formula": "CoP", "space_group": "Pnma", "share_of_atoms": 0.364, "formation_energy_eV_per_atom": -0.505, "structure_is_from": "the Materials Project"}, {"formula": "Au", "share_of_atoms": 0.091}], "energy_above_that_mixture_meV_per_atom": 83}, "structure": {"cell": {"a": 6.582, "c": 3.29}, "sites": [["Co", "3j", 0.5365, 0.4635, 0], ["Co", "3k", 0.1955, 0.8045, 0.5], ["Au", "1a", 0, 0, 0], ["P", "1c", "1/3", "2/3", 0], ["P", "3k", 0.8126, 0.1874, 0.5]], "relaxed_in": "r²SCAN", "before_relaxation": {"source": "a calculated one from the Open Quantum Materials Database", "space_group": "P-6m2", "cell": {"a": 6.603, "c": 3.311}, "sites": [["Co", "3j", 0.5359, 0.4641, 0], ["Co", "3k", 0.1956, 0.8044, 0.5], ["Au", "1a", 0, 0, 0], ["P", "1c", "1/3", "2/3", 0], ["P", "3k", 0.8107, 0.1893, 0.5]]}}, "notes_on_the_results": {"notes": ["Through its 5 P, Co1 shares edges with 8 Co and 2 Au, and corners with 12 Co (Co–P–Co 120 to 134°) and 4 Au. Through its 4 P, Co2 shares edges with 6 Co and 2 Au, and corners with 14 Co (Co–P–Co 93 to 140°). Through its 6 P, Au shares faces with 2 Au, edges with 12 Co, and corners with 12 Co.", "The formation energy is relative to ferromagnetic fcc Co (lower in r²SCAN than its usual form), fcc Au and black P (measured enthalpies usually start from red P or else from white P, which lies higher).", "The Co₂P in the mixture lies 50 meV per atom below a measured form, which is in space group Pnma (COD 9009202).", "The magnetic order is undecided, since the lowest states are too close to rank with confidence.", "It has no gap, as the valence and conduction bands overlap, by at least 0.37 eV.", "With spin–orbit coupling it has no gap, as the valence and conduction bands overlap by at least 0.38 eV. Without it there is none, as they overlap by at least 0.37 eV. The two overlaps come from different k-points, so a change in them needn't all be the coupling's."]}, "run_times": {"relaxation_and_ground_state": ["The learned potential PET-OMat, first guess at the structure, which DFT may not use (11 atoms): 13 s on 4 vCPUs (AMD EPYC).", "r²SCAN single point, 3 runs (11 atoms): from 13 s (112 k-points, spin-polarised) to 26 s (432 k-points, spin-polarised, light settings) on 4 vCPUs (AMD EPYC), summing to 53 s.", "r²SCAN single point, 12 runs (spin-polarised): from 14 s (11 atoms, 960 k-points) to 66 s (22 atoms, 512 k-points) on 16 vCPUs (AMD EPYC), summing to 6.2 min.", "r²SCAN relaxation, 2 runs (spin-polarised, 5 steps): 16 s (11 atoms, 396 k-points) and 1.8 min (22 atoms, 512 k-points) on 16 vCPUs (AMD EPYC).", "r²SCAN single point with band energies, 3 runs (22 atoms, 512 k-points, spin-polarised): from 68 s (bands at 25 k-points) to 2.2 min (bands at 153 k-points) on 16 vCPUs (AMD EPYC), summing to 4.8 min.", "r²SCAN single point with density of states (22 atoms, 75 k-points, 600-point k-mesh for the density of states, spin-polarised): 42 s on 16 vCPUs (AMD EPYC).", "r²SCAN+SOC single point with density of states (22 atoms, 75 k-points, 600-point k-mesh for the density of states): 1.8 min on 16 vCPUs (AMD EPYC).", "r²SCAN+SOC single point with band energies (22 atoms, 75 k-points, bands at 12 k-points): 40 s on 16 vCPUs (AMD EPYC).", "Together these used 4.4 vCPU-hours."]}}